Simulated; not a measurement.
{"formula": "SrBi6O4(PO4)4", "space_group": "P-1", "property": "vacancy", "of": {"defect": "Sr vacancy", "charge": 0}, "method": {"name": "r²SCAN supercell, relaxed in a fixed cell", "program": "dft", "known_error": "In 25 pure metals the vacancy's energy was 0.3 eV from the measured one on average and up to 1.1 eV off, and five vacancies other than O's in compounds with a gap were 0.2 to 1.1 eV too low; no alloy or metallic compound was checked, and of magnetic compounds only two oxides, whose O vacancies were 0.3 and 0.9 eV too high."}, "notes": ["It is in a supercell of 93 atoms that repeats every 10.1 Å.", "In the compound the chemical potential of Sr is at most its element's, and wherever it is lower, the vacancy costs less by as much.", "Only the neutral defect was calculated, though in a crystal with a gap a charged one may cost less.", "The values leave out spin–orbit coupling.", "The remaining notes are on the crystal's structure and ground state.", "With spin–orbit coupling a gap in r²SCAN is usually too narrow, so it needn't be nearer the real one than the gap without."], "caution": "Some of these results are doubtful; see the notes after them.", "values": {"formation_energy_with_its_atom_put_in_its_element_eV": 11.06, "the_same_with_no_atom_moved_eV": 11.68, "element_as": "fcc Sr (space group Fm-3m, ferromagnetic in r²SCAN, unlike the real metal; the moments lower that metal by about 8 meV per Sr atom)", "change_of_net_moment_muB": 1.9}, "structure": {"cell": {"a": 6.979, "b": 7.625, "c": 9.215, "alpha": 107.25, "beta": 93.22, "gamma": 112.18}, "sites": [["Sr", "1a", 0, 0, 0], ["Bi", "2i", 0.1941, 0.6954, 0.6731], ["Bi", "2i", 0.3322, 0.1262, 0.5102], ["Bi", "2i", 0.4352, 0.7892, 0.0837], ["P", "2i", 0.0475, 0.2684, 0.7581], ["P", "2i", 0.3456, 0.3982, 0.2576], ["O", "2i", 0.0477, 0.7891, 0.4142], ["O", "2i", 0.1228, 0.8269, 0.1556], ["O", "2i", 0.1288, 0.261, 0.2782], ["O", "2i", 0.1493, 0.5005, 0.8333], ["O", "2i", 0.2123, 0.1779, 0.76], ["O", "2i", 0.3226, 0.9057, 0.9011], ["O", "2i", 0.353, 0.3261, 0.0844], ["O", "2i", 0.3737, 0.6196, 0.314], ["O", "2i", 0.4449, 0.9702, 0.6343], ["O", "2i", 0.4805, 0.6218, 0.6457]], "relaxed_in": "r²SCAN", "starting_structure": "a measured one from the Crystallography Open Database"}, "ground_state": {"method": "r²SCAN", "program": "dft", "energy_above_hull_meV_per_atom": 0, "magnetic_order": "none"}, "notes_on_the_results": {"notes": ["Relaxing moves the nearest atoms: 8 O by between 0.01 Å inwards and 0.17 Å outwards.", "The crystal's gap in r²SCAN is 4.15 eV, and the vacancy leaves 2.0 empty states about 0.1 eV above the valence band.", "Many real oxides, nitrides and halides trap a hole on one or two anions beside a cation's vacancy, and a functional without exact exchange tends to spread it. So such a vacancy's empty levels may lie much deeper in the gap, and nothing here shows that it is a shallow acceptor.", "A learned potential (PET-OMat) gave DFT its first guess, and found no other low minimum by pushing the atoms around this vacancy. Four further starting structures for DFT had a new bond between two of the vacancy's anions. Those gave no clearly lower form. Also relaxed: the same site from a starting structure with bonded anions, 1.31 eV higher (its largest move is O's 0.56 Å and its shortest new contact is O–O at 1.61 Å).", "The remaining notes are on the crystal's structure and ground state.", "Without spin–orbit coupling, a wide gap in r²SCAN of an oxide of Bi is typically within about 10% of the measured edge of absorption."]}, "run_times": {"this_property": ["The learned potential PET-OMat, relaxations of a supercell with a vacancy (92 atoms, 1 defect position): 1.9 min on 16 vCPUs (AMD EPYC).", "r²SCAN relaxation in a fixed cell, 9 runs (8 k-points): from 36 s (92 atoms, 7 steps) to 3.6 min (92 atoms, 18 steps) on 16 vCPUs (Intel Xeon), summing to 17 min.", "r²SCAN single point, 20 runs: from 11 s (31 atoms, 36 k-points) to 2.3 min (92 atoms, 8 k-points, spin-polarised) on 16 vCPUs, summing to 24 min.", "Together these used 11 vCPU-hours.", "Its runs, timed or not, include those on the perfect crystal, but not any shared ones behind its element's energy."]}}